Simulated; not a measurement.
{"formula": "Cr12Al17", "space_group": "I-43m", "property": "electric field gradients and quadrupole couplings", "method": {"name": "r²SCAN", "program": "dft", "known_error": "In our tests on 74 crystals, none a known magnet or with a U, 83 quadrupole couplings lay typically 10% from the measured ones, but small ones can be far off, and in four salts with nearly degenerate d orbitals Fe's Mössbauer splittings were mostly 1.6 to 3 times too large."}, "notes": ["The gradients are for atoms at rest. Vzz is the tensor's principal value of largest size. A coupling is the size of eQVzz/h, for the isotope's tabulated quadrupole moment Q (Stone, IAEA, INDC(NDS)-0833, 2021). A site's number counts its element's sites in the structure's order.", "The remaining notes are on the crystal's structure and ground state.", "r²SCAN puts the magnetic metals Cr, Fe and Co too low in energy beside many of their compounds, so one that has been made can seem unstable, most of all where that element is among its competing phases.", "r²SCAN can give a metal moments that are too large, or that the real one lacks, and can choose the wrong order.", "r²SCAN's large moments on Cr made several metals' volumes over 5% too large in our tests."], "caution": "Some of these results are doubtful; see the notes after them.", "structure": {"cell": {"a": 9.51}, "sites": [["Cr", "24g", 0.0875, 0.0875, 0.276], ["Al", "2a", 0, 0, 0], ["Al", "8c", 0.3247, 0.3247, 0.3247], ["Al", "24g", 0.1398, 0.1398, 0.5435]], "relaxed_in": "r²SCAN", "starting_structure": "a calculated one from the Open Quantum Materials Database"}, "values": {"sites": {"Cr": {"Vzz_1e21_V_per_m2": -2.56, "asymmetry": 0.46, "isotope": "53Cr", "quadrupole_coupling_size_MHz": 9.28, "highest_NQR_line_MHz": 4.8}, "Al1": {"Vzz_1e21_V_per_m2": 0.31, "asymmetry": 0.05, "Vzz_axis": "at 77° to its shortest bond (to Cr)", "isotope": "27Al", "quadrupole_coupling_size_MHz": 1.11, "highest_NQR_line_MHz": 0.333}, "Al2": {"Vzz_1e21_V_per_m2": 0.66, "asymmetry": 0.23, "Vzz_axis": "towards a neighbouring Al", "isotope": "27Al", "quadrupole_coupling_size_MHz": 2.35, "highest_NQR_line_MHz": 0.697}, "Al3": {"Vzz_1e21_V_per_m2": 1.8, "asymmetry": 0.24, "isotope": "27Al", "quadrupole_coupling_size_MHz": 6.36, "highest_NQR_line_MHz": 1.89}}}, "ground_state": {"method": "r²SCAN", "program": "dft", "energy_above_hull_meV_per_atom": 220, "magnetic_order": "antiferromagnetic"}, "notes_on_the_results": {"notes": ["By Löwdin's projections, Al1's p orbital along the axis of Vzz holds 0.80 electrons, and the two across it 0.81 each on average; Al2's p orbital along the axis of Vzz holds 0.78 electrons, and the two across it 0.76 each on average; Al3's p orbital along the axis of Vzz holds 0.66 electrons, and the two across it 0.81 each on average. These counts move charge from anions to cations, so they compare only between sites with like neighbours, and to about 0.03 electron. In our tests an imbalance of under 0.2 electron followed the gradient poorly.", "The structure's symmetry would allow no gradient at Al1, but the magnetic order, or a distortion too slight to be shown, breaks that symmetry.", "At Cr, a coarser mesh of k-points may change the gradient by up to a quarter, or by 0.04 × 10²¹ V/m² where it is small.", "The gradients are those of the magnetic state, whose order, uneven filling of the orbitals or slight distortion can give a site a gradient or an asymmetry that the structure's symmetry forbids. Where it makes a site's atoms differ, the largest is given. Vzz runs from +0.59 to +0.66 at Al2, from ±1.50 to 1.80 at Al3 and from −2.56 to −1.94 at Cr. An NQR line leaves out the hyperfine field of that order, which would split it.", "The remaining notes are on the crystal's structure and ground state.", "A non-collinear magnetic order, of which none was calculated, is likely to be lower.", "In its magnetic order, a distortion strains the crystal by up to 0.3% and shifts atoms by up to 0.09 Å, which is averaged out in the structure that is given."]}, "run_times": {"this_property": ["r²SCAN single point with electric field gradients, 2 runs (29 atoms, spin-polarised): 3.0 min (108 k-points) and 5.9 min (256 k-points) on 16 vCPUs (Intel Xeon).", "r²SCAN single point (29 atoms, 6×6×6 k-mesh, spin-polarised): 7.8 min on 16 vCPUs (Intel Xeon).", "Together these used 4.4 vCPU-hours."]}}